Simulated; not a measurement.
{"formula": "SiO2", "space_group": "Cmc2_1", "property": "spin–orbit splittings at the band edges", "method": {"name": "r²SCAN with spin–orbit coupling", "program": "dft", "known_error": "In our tests on 11 semiconductors with no atom heavier than tellurium, r²SCAN's split-off energies were typically 5% under the measured ones (in Carrier and Wei, arXiv:cond-mat/0403409), while its gaps are usually too narrow, and its spin splittings have had only one test against measurement (Sakano et al., arXiv:1205.3005)."}, "notes": ["The bands, and so the gap, were made self-consistent with spin–orbit coupling, with no atom moved.", "Coordinates of k are in the reciprocal axes of the conventional cell.", "The remaining notes are on the crystal's structure and ground state.", "The gap in r²SCAN is typically 20 to 30% too narrow, by our tests."], "caution": "The crystal's structure or ground state is in some doubt; see the notes after the results.", "structure": {"cell": {"a": 14.031, "b": 17.374, "c": 5.054}, "sites": [["Si", "4a", 0, 0.1218, 0], ["Si", "4a", 0, 0.2262, 0.5], ["Si", "8b", 0.2043, 0.0487, 0.0664], ["Si", "8b", 0.2061, 0.2887, 0.5673], ["O", "4a", 0, 0.1535, 0.6996], ["O", "4a", 0, 0.1945, 0.1996], ["O", "8b", 0.0925, 0.279, 0.5477], ["O", "8b", 0.0924, 0.0692, 0.0478], ["O", "8b", 0.2288, 0.0193, 0.3607], ["O", "8b", 0.2322, 0.3767, 0.4992], ["O", "8b", 0.2414, 0.2688, 0.8633]], "relaxed_in": "r²SCAN", "starting_structure": "a calculated one from the Materials Project"}, "values": {"r²SCAN_gap_without_the_coupling_eV": 6.48, "r²SCAN_gap_with_the_coupling_eV": 6.48, "valence_top_at": "near k = (0, 0.5, 0)", "conduction_bottom_at": "Γ", "valence_spin_splitting_meV": 1, "conduction_spin_splitting_meV": 0, "conduction_spin_splitting_coefficient_α_eV_Å": "under 0.05"}, "measured": ["Measured on SiO2 (phase not stated): band gap 9.0 eV (indirect).", "Measured on SiO2 (hexagonal, P3121): band gap 8.9 eV (direct)."], "ground_state": {"method": "r²SCAN", "program": "dft", "energy_above_hull_meV_per_atom": 13, "magnetic_order": "none"}, "notes_on_the_results": {"notes": ["Without the coupling, neither edge is a threefold level that lies clear of the other bands, so no split-off energy is given.", "Spins at the valence edge: the band's two branches lie 1.5 meV apart. The edge lies 0.181 Å⁻¹ from Γ, where time reversal makes them meet, and 7.8 meV higher than the band there. That is more than the splitting, so the edge has been moved by something else, and no linear coefficient describes it.", "Spins at the conduction edge: the band's two branches lie within 1 meV of each other. Near Γ they have no splitting that is linear in k, or one with a coefficient under 0.05 eV Å.", "The remaining notes are on the crystal's structure and ground state.", "The crystal lies 13 meV per atom above another structure of this formula, a measured one (COD 9005017) in space group P3_221."]}, "run_times": {"this_property": ["r²SCAN+SOC single point with band energies (36 atoms, 16 k-points, with a search for the band edges over many further k-points): 2.4 min on 16 vCPUs (AMD EPYC)."]}}